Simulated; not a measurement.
{"formula": "Ba3Rh2Bi4", "space_group": "C2/m", "property": "plasma frequency and Fermi velocity", "method": {"name": "r²SCAN+rVV10", "program": "The DFT code and BoltzTraP2 26.3.1", "known_error": "In our tests on 28 metals, its plasma frequencies missed the measured ones by 13% in the median and were mostly too high, most of all in the magnets Fe and FeSn, at 1.7 and 2.6 times the measured."}, "notes": ["BoltzTraP2 interpolated the bands from 516 irreducible k-points. The sums over the Fermi surface are at 300 K, without spin–orbit coupling. The plasma frequency is Drude's, unscreened. All electrons are taken to have one mean free path λ, which isn't calculated. Correlations that make electrons heavier are left out."], "values": {"plasma_frequency_eV": 2.22, "rms_fermi_velocity_1e5_m_per_s": 3.62, "resistivity_times_mean_free_path_1e-16_ohm_m2": 38.1, "lowest_plasma_frequency_eV": 1.03, "highest_plasma_frequency_eV": 2.91, "resistivity_times_mean_free_path_along_best_axis_1e-16_ohm_m2": 21.5, "resistivity_times_mean_free_path_along_worst_axis_1e-16_ohm_m2": 142}, "structure": {"cell": {"a": 12.662, "b": 4.85, "c": 9.516, "beta": 105.25}, "sites": [["Ba", "2a", 0, 0, 0], ["Ba", "4i", 0.3865, 0, 0.312], ["Rh", "4i", 0.2937, 0, 0.6062], ["Bi", "4i", 0.1105, 0, 0.3874], ["Bi", "4i", 0.2875, 0, 0.9017]], "relaxed_in": "r²SCAN+rVV10", "starting_structure": "a calculated one from the Alexandria database"}, "ground_state": {"method": "r²SCAN+rVV10", "program": "dft", "energy_above_hull_meV_per_atom": 54, "magnetic_order": "none"}, "notes_on_the_results": {"notes": ["The plasma frequency is 2.91 eV along b, 2.30 at 17° from [10−1] and 1.03 along [101], with a root mean square of 2.22. On their own k-mesh, these sums have 0.45 states per eV and atom at the Fermi level.", "The resistivity times λ is 21.5 × 10⁻¹⁶ Ω m² along b, 39.7 at 20° from [10−1] and 142 at 3° from [101], with a harmonic mean of 38.1."]}, "run_times": {"this_property": ["r²SCAN+rVV10 single point with band energies, 5 runs (9 atoms, 192 k-points): from 14 s (bands at 209 k-points) to 24 s (bands at 320 k-points) on 16 vCPUs (AMD EPYC), summing to 1.7 min.", "BoltzTraP2, band interpolation and Boltzmann transport, 3 runs (9 atoms, 6 bands): from 2 s (72 irreducible k-points) to 3 s (516 irreducible k-points) on 4 vCPUs (AMD EPYC), summing to 8 s.", "Together these used 28 vCPU-minutes."]}}